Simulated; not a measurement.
{"formula": "Ca3Cd2In", "space_group": "Cmmm", "property": "electric field gradients and quadrupole couplings", "method": {"name": "r²SCAN", "program": "dft", "known_error": "In our tests on 74 crystals, 83 quadrupole couplings of various elements lay typically 10% from the measured ones, and within 25% four times in five, though small ones can be far off."}, "notes": ["The gradients are for atoms at rest. Vzz is the tensor's principal value of largest size. A coupling is the size of eQVzz/h, for the isotope's tabulated quadrupole moment Q (Stone, IAEA, INDC(NDS)-0833, 2021). A site's number counts its element's sites in the structure's order.", "Spin–orbit coupling is left out, which can move the gradients at and beside In. In our tests it moved some heavy elements' by next to nothing, and Bi's in Bi₂Se₃ by over half."], "caution": "Some of these results are doubtful; see the notes after them.", "values": {"sites": {"Ca1": {"Vzz_1e21_V_per_m2": 0.44, "asymmetry": 0.43, "isotope": "43Ca", "quadrupole_coupling_size_MHz": 0.431, "highest_NQR_line_MHz": 0.091}, "Ca2": {"Vzz_1e21_V_per_m2": -0.27, "asymmetry": 0.28, "isotope": "43Ca", "quadrupole_coupling_size_MHz": 0.27, "highest_NQR_line_MHz": 0.058}, "Cd": {"Vzz_1e21_V_per_m2": -1.94, "asymmetry": 0.22}, "In": {"Vzz_1e21_V_per_m2": 2.97, "asymmetry": 0.03, "Vzz_axis": "along c", "isotope": "115In", "quadrupole_coupling_size_MHz": 55.4, "highest_NQR_line_MHz": 9.24}}}, "structure": {"cell": {"a": 5.395, "b": 16.205, "c": 3.837}, "sites": [["Ca", "2a", 0, 0, 0], ["Ca", "4i", 0, 0.3325, 0], ["Cd", "4j", 0, 0.1657, 0.5], ["In", "2c", 0.5, 0, 0.5]], "relaxed_in": "r²SCAN", "starting_structure": "a calculated one from the Alexandria database"}, "ground_state": {"method": "r²SCAN", "program": "dft", "energy_above_hull_meV_per_atom": 4, "magnetic_order": "none"}, "notes_on_the_results": {"notes": ["By Löwdin's projections, In's p orbital along the axis of Vzz holds 0.79 electrons, and the two across it 1.02 each on average. These counts move charge from anions to cations, so they compare only between sites with like neighbours, and to about 0.03 electron. In our tests such counts followed large changes of a gradient, but not always those of about 10%.", "At Ca1, Ca2 and Cd, a coarser mesh of k-points may change the gradient by up to a quarter, or by 0.04 × 10²¹ V/m² where it is small."]}, "run_times": {"this_property": ["r²SCAN single point with electric field gradients (6 atoms, 2,250 k-points): 27 s on 16 vCPUs (Intel Xeon).", "r²SCAN single point with electric field gradients (6 atoms, 1,056 k-points): 47 s on 4 vCPUs (Intel Xeon).", "r²SCAN single point (6 atoms, 486 k-points): 29 s on 4 vCPUs (Intel Xeon).", "Together these used 12 vCPU-minutes."]}}